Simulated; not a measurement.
{"formula": "Ba2Ca12Ga7", "space_group": "P-6", "property": "Bader charges", "method": {"name": "r²SCAN, with Bader's analysis of the density", "program": "our DFT code", "known_error": "In our tests on over 100 crystals, our DFT code's and VASP's mean charges of an element differed by 0.01 e in the median, and by about 0.3 e at most, in perchlorates, where our DFT code's match a calculation with all the electrons."}, "notes": ["Sites are numbered by element in the order of the structure's list, and are given only where an element's atoms differ by 0.05 e or more.", "A Bader charge is not an oxidation state: in a salt it's usually smaller, and in an alloy it also counts how the atoms share the space.", "Our own script averages the atoms' charges, and gives any maximum of the density on a bond between two like atoms of a non-metal or metalloid to those atoms.", "Electrons between the atoms, as in an electride, count as an atom's unless the density has a maximum there."], "caution": "The crystal's structure or ground state is in some doubt; see the notes after the results.", "structure": {"cell": {"a": 13.037, "c": 4.581}, "sites": [["Ba", "1a", 0, 0, 0], ["Ba", "1d", "1/3", "2/3", 0.5], ["Ca", "3j", 0.1007, 0.3991, 0], ["Ca", "3j", 0.392, 0.2154, 0], ["Ca", "3k", 0.0537, 0.779, 0.5], ["Ca", "3k", 0.5412, 0.1088, 0.5], ["Ga", "1e", "2/3", "1/3", 0], ["Ga", "3j", 0.0795, 0.6287, 0], ["Ga", "3k", 0.2556, 0.0438, 0.5]], "relaxed_in": "r²SCAN", "starting_structure": "a calculated one from the Alexandria database"}, "values": {"mean_charges_e": {"Ba": 1.13, "Ca": 1.24, "Ga": -2.45}, "charges_of_unlike_sites_e": {"Ca1": 1.24, "Ca2": 1.21, "Ca3": 1.22, "Ca4": 1.29, "Ga1": -2.21, "Ga2": -2.41, "Ga3": -2.57}, "mean_basin_volumes_Å3": {"Ba": 34.8, "Ca": 18.0, "Ga": 55.5}}, "ground_state": {"method": "r²SCAN", "program": "our DFT code", "energy_above_hull_meV_per_atom": 50, "magnetic_order": "antiferromagnetic", "kind_of_order_is_decided_in_this_method": false}, "notes_on_the_results": {"notes": ["The remaining notes are on the crystal's structure and ground state.", "The magnetic order is undecided, since the lowest states are too close to rank with confidence. DFT often gives a metal weak moments that the real one lacks, so this one's may not be real.", "Against the structure on which the magnetic orders were first compared, the lowest one's relaxation strains the crystal by up to 3.5% and shifts atoms by up to 0.06 Å."]}, "run_times": {"this_property": ["Our DFT code, r²SCAN single point with Bader charges (42 atoms, 88 k-points, spin-polarised): 59 min on 16 vCPUs (Intel Xeon)."]}}